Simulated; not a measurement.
{"formula": "Y10IrAl3", "space_group": "P6_3/mmc", "property": "orbital make-up of the electronic states", "method": {"name": "r²SCAN, with Löwdin's projections of the states", "program": "our DFT code", "known_error": "In our tests on 61 crystals, our DFT code and VASP agreed within 0.05 eV on a centre and 1 point on a share nine times in ten, but another choice of orbitals often changes a share by 10 to 60% of itself, and typically moves a centre by 0.1 eV, or by 0.3 for an early metal's d and 0.7 for a metal's p."}, "notes": ["Our DFT code projects the states on free atoms' orbitals, made orthogonal by Löwdin's method, and our own script averages over energy, so counts and shares are approximate.", "A shell's centre is the mean energy of the middle 80% of its filled states, over all its element's atoms, and its marks are the means around their 10% and 90% points. Its count includes its share of the bonds, so a formally empty shell has one too.", "Energies are from the Fermi level, and states are counted down to −12 eV, or −17 for Y 4d and Al 3p. A shell may have gaps between its marks, so its centre is a mean and needn't be a level. Weight in a distant band can pull a mark far out, and the centre too.", "Densities of states are of both spins, and are converged to about 5%, except beside narrow peaks and in dips. Those at the Fermi level are averaged over about 0.1 eV, so beside a steep edge they take in its tail.", "The rest of the states lies in shells that aren't named, such as most elements' outer s, or in no orbital, as between the atoms. Most metals' empty p shells aren't projected on, so their neighbours' counts and shares take in part of that weight.", "The d shell of Y is wide enough to take in part of the neighbours' states, so its weight in the filled states and at the Fermi level can be too high.", "These states are calculated without spin–orbit coupling, which would split Ir 5d."], "structure": {"cell": {"a": 9.643, "c": 9.621}, "sites": [["Y", "2a", 0, 0, 0], ["Y", "6h", 0.541, 0.082, 0.25], ["Y", "12k", 0.2074, 0.4148, 0.0597], ["Ir", "2c", "1/3", "2/3", 0.25], ["Al", "6h", 0.8871, 0.7742, 0.25]], "relaxed_in": "r²SCAN", "starting_structure": "a calculated one from the Materials Cloud three-dimensional crystals database, as copied in the data set Massive Atomic Diversity"}, "values": {"filled_shells": {"Y 4d": {"electrons_per_atom": 2.0, "centre_eV": -1.39, "lower_mark_eV": -3.7, "upper_mark_eV": -0.2}, "Ir 5d": {"electrons_per_atom": 8.0, "centre_eV": -3.05, "lower_mark_eV": -3.3, "upper_mark_eV": -2.2}, "Al 3p": {"electrons_per_atom": 2.4, "centre_eV": -1.84, "lower_mark_eV": -4.0, "upper_mark_eV": -0.5}}, "states_at_the_fermi_level_per_eV_per_atom": 0.9, "mean_states_per_eV_per_atom_in_ranges_from_the_fermi_level": {"−1.5 to 0 eV": 0.88, "−0.3 to 0 eV": 0.74, "0 to 0.3 eV": 0.95, "0 to 1.5 eV": 1.08}, "shares_at_the_fermi_level_percent": {"Y 4d": 75, "Al 3p": 11, "Ir 5d": 1, "the rest": 13}, "states_at_the_fermi_level_per_eV_per_atom_of_its_element": {"Y 4d": 0.94, "Ir 5d": 0.13, "Al 3p": 0.47}}, "ground_state": {"method": "r²SCAN", "program": "our DFT code", "energy_above_hull_meV_per_atom": 8, "magnetic_order": "none"}, "notes_on_the_results": {"notes": ["Within 1.5 eV of the Fermi level the density of states, per eV and atom and averaged over about 0.1 eV, is highest (1.56) at +1.30 eV. Within 1.5 eV of the Fermi level it is lowest (0.55) at the lower end of that range."]}, "run_times": {"this_property": ["Our DFT code, r²SCAN single point with density of states (28 atoms, 100 k-points, 448-point k-mesh for the density of states): 56 s on 16 vCPUs (AMD EPYC)."]}}